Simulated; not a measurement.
{"formula": "TiPtAl", "space_group": "P-62m", "property": "electric field gradients and quadrupole couplings", "method": {"name": "r²SCAN", "program": "dft", "known_error": "These runs use's own PAW data, which differ from the ground state's."}, "notes": ["The gradients are for atoms at rest. Vzz is the tensor's principal value of largest size. A coupling is the size of eQVzz/h, for the isotope's tabulated quadrupole moment Q (Stone, IAEA, INDC(NDS)-0833, 2021). A site's number counts its element's sites in the structure's order.", "Spin–orbit coupling is left out, which can move the gradients at and beside Pt. In our tests it moved some heavy elements' by next to nothing, and Bi's in Bi₂Se₃ by over half."], "caution": "Some of these results are doubtful; see the notes after them.", "values": {"sites": {"Ti": {"Vzz_1e21_V_per_m2": 1.42, "asymmetry": 0.47, "isotope": "49Ti", "quadrupole_coupling_size_MHz": 8.51, "highest_NQR_line_MHz": 1.78}, "Pt1": {"Vzz_1e21_V_per_m2": 24.1, "asymmetry": 0.0, "Vzz_axis": "along c"}, "Pt2": {"Vzz_1e21_V_per_m2": 29.8, "asymmetry": 0.0, "Vzz_axis": "along c"}, "Al": {"Vzz_1e21_V_per_m2": 1.41, "asymmetry": 0.03, "isotope": "27Al", "quadrupole_coupling_size_MHz": 4.99, "highest_NQR_line_MHz": 1.5}}}, "structure": {"cell": {"a": 6.998, "c": 3.37}, "sites": [["Ti", "3f", 0.3942, 0, 0], ["Pt", "1a", 0, 0, 0], ["Pt", "2d", "1/3", "2/3", 0.5], ["Al", "3g", 0.731, 0, 0.5]], "relaxed_in": "r²SCAN", "starting_structure": "a calculated one from the Alexandria database"}, "ground_state": {"method": "r²SCAN", "program": "dft", "energy_above_hull_meV_per_atom": 21, "magnetic_order": "none"}, "notes_on_the_results": {"notes": ["By Löwdin's projections in the DFT code, Pt1's d orbitals hold 8.98 electrons, and dxy + dx²−y² − (dxz + dyz)/2 − dz² is −0.08, with z along the axis of Vzz; Pt2's d orbitals hold 8.92 electrons, and dxy + dx²−y² − (dxz + dyz)/2 − dz² is −0.06, with z along the axis of Vzz. These counts move charge from anions to cations, so they compare only between sites with like neighbours, and to about 0.03 electron. A positive imbalance makes Vzz more positive, but uneven p orbitals, which aren't counted, often outweigh it.", "The gradient at Pt1 and Pt2 is what is left of large parts that cancel.", "At Ti and Al, a coarser mesh of k-points may change the gradient by up to a quarter, or by 0.04 × 10²¹ V/m² where it is small.", "We haven't compared a gradient at Pt1 and Pt2 with measurement, so the known error doesn't cover it.", "The remaining notes are on the crystal's structure and ground state.", "The crystal lies 21 meV per atom above another structure of this formula, one built by analogy with a form of HfPtAl, in space group P-62c.", "Another structure of this formula, one from the Materials Project in space group P6_3/mmc, lies 12 meV per atom below the crystal."]}, "run_times": {"this_property": ["r²SCAN single point with electric field gradients (9 atoms, 3,456 k-points): 41 s on 4 vCPUs (Intel Xeon).", "r²SCAN single point with electric field gradients on a coarser k-mesh as a check (9 atoms, 1,539 k-points): 32 s on 4 vCPUs (Intel Xeon).", "r²SCAN single point (9 atoms, 735 k-points): 43 s on 4 vCPUs (Intel Xeon).", "Together these used 7.7 vCPU-minutes."]}}